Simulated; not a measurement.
{"formula": "Y2Cu3GaAl4", "space_group": "P-4m2", "property": "electric field gradients and quadrupole couplings", "method": {"name": "r²SCAN", "program": "dft", "known_error": "In our tests on 74 crystals, 83 quadrupole couplings of various elements lay typically 10% from the measured ones, and within 25% four times in five, though small ones can be far off."}, "notes": ["The gradients are for atoms at rest. Vzz is the tensor's principal value of largest size. A coupling is the size of eQVzz/h, for the isotope's tabulated quadrupole moment Q (Stone, IAEA, INDC(NDS)-0833, 2021). A site's number counts its element's sites in the structure's order.", "At Y, Ga, Al1, Al2 and Al3, a coarser mesh of k-points may change the gradient by up to a quarter, or by 0.04 × 10²¹ V/m² where it is small."], "structure": {"cell": {"a": 4.115, "c": 10.298}, "sites": [["Y", "2g", 0, 0.5, 0.2527], ["Cu", "1a", 0, 0, 0], ["Cu", "2g", 0, 0.5, 0.6305], ["Ga", "1b", 0.5, 0.5, 0], ["Al", "1c", 0.5, 0.5, 0.5], ["Al", "1d", 0, 0, 0.5], ["Al", "2g", 0, 0.5, 0.8586]], "relaxed_in": "r²SCAN", "starting_structure": "a calculated one from the Alexandria database"}, "values": {"sites": {"Y": {"Vzz_1e21_V_per_m2": 4.3, "asymmetry": 0.48}, "Cu1": {"Vzz_1e21_V_per_m2": -2.85, "asymmetry": 0.0, "Vzz_axis": "along c", "isotope": "63Cu", "quadrupole_coupling_size_MHz": 15.2, "highest_NQR_line_MHz": 7.59}, "Cu2": {"Vzz_1e21_V_per_m2": 1.93, "asymmetry": 0.07, "Vzz_axis": "along c (towards a neighbouring Al)", "isotope": "63Cu", "quadrupole_coupling_size_MHz": 10.2, "highest_NQR_line_MHz": 5.13}, "Ga": {"Vzz_1e21_V_per_m2": -4.45, "asymmetry": 0.0, "isotope": "69Ga", "quadrupole_coupling_size_MHz": 18.4, "highest_NQR_line_MHz": 9.2}, "Al1": {"Vzz_1e21_V_per_m2": -0.67, "asymmetry": 0.0, "isotope": "27Al", "quadrupole_coupling_size_MHz": 2.37, "highest_NQR_line_MHz": 0.711}, "Al2": {"Vzz_1e21_V_per_m2": -0.57, "asymmetry": 0.0, "isotope": "27Al", "quadrupole_coupling_size_MHz": 2.01, "highest_NQR_line_MHz": 0.602}, "Al3": {"Vzz_1e21_V_per_m2": 0.47, "asymmetry": 0.16, "isotope": "27Al", "quadrupole_coupling_size_MHz": 1.66, "highest_NQR_line_MHz": 0.496}}}, "ground_state": {"method": "r²SCAN", "program": "dft", "energy_above_hull_meV_per_atom": 46, "magnetic_order": "none"}, "notes_on_the_results": {"notes": ["By Löwdin's projections, Cu1's d orbitals hold 9.70 electrons, and dxy + dx²−y² − (dxz + dyz)/2 − dz² is +0.01, with z along the axis of Vzz; Cu2's d orbitals hold 9.69 electrons, and dxy + dx²−y² − (dxz + dyz)/2 − dz² is +0.01, with z along the axis of Vzz. These counts move charge from anions to cations, so they compare only between sites with like neighbours, and to about 0.03 electron. A positive imbalance makes Vzz more positive, but uneven p orbitals, which aren't counted, often outweigh it."]}, "run_times": {"this_property": ["r²SCAN single point with electric field gradients (10 atoms, 2,250 k-points): 25 s on 16 vCPUs (AMD EPYC).", "r²SCAN single point with electric field gradients (10 atoms, 1,024 k-points): 42 s on 4 vCPUs (AMD EPYC).", "r²SCAN single point (10 atoms, 486 k-points): 39 s on 4 vCPUs (AMD EPYC).", "Together these used 12 vCPU-minutes."]}}